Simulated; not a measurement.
{"formula": "Sr3Ta2O2N4", "space_group": "I4/mmm", "property": "orbital make-up of the electronic states", "method": {"name": "r²SCAN, with Löwdin's projections of the states", "program": "our DFT code", "known_error": "In our tests on 61 crystals, our DFT code and VASP agreed within 0.05 eV on a centre and 1 point on a share nine times in ten, but another choice of orbitals often changes a share by 10 to 60% of itself, and typically moves a centre by 0.1 eV, or by 0.3 for an early metal's d and 0.7 for a metal's p."}, "notes": ["Our DFT code projects the states on free atoms' orbitals, made orthogonal by Löwdin's method, and our own script averages over energy, so counts and shares are approximate.", "A shell's centre is the mean energy of the middle 80% of its filled states, over all its element's atoms, and its marks are the means around their 10% and 90% points. Its count includes its share of the bonds, so a formally empty shell has one too.", "What a shell has below the lowest energy that is counted, as in the 2s bands of N, O and F, is left out, so its count can be short.", "Energies are from the Fermi level, and states are counted down to −12 eV. A shell may have gaps between its marks, so its centre is a mean and needn't be a level. Weight in a distant band can pull a mark far out, and the centre too.", "Densities of states are of both spins, and are converged to about 5%, except beside narrow peaks and in dips. Those at the Fermi level are averaged over about 0.1 eV, so beside a steep edge they take in its tail.", "The rest of the states lies in shells that aren't named, such as most elements' outer s, or in no orbital, as between the atoms. Most metals' empty p shells aren't projected on, so their neighbours' counts and shares take in part of that weight.", "The empty d shell of Sr is projected on for the shares, and not for the counts.", "The d shell of Sr is wide enough to take in part of the neighbours' states, so its weight at the Fermi level can be too high.", "These states are calculated without spin–orbit coupling, which would split Ta 5d."], "caution": "The crystal's structure or ground state is in some doubt; see the notes after the results.", "structure": {"cell": {"a": 4.048, "c": 20.429}, "sites": [["Sr", "2a", 0, 0, 0], ["Sr", "4e", 0, 0, 0.1795], ["Ta", "4e", 0, 0, 0.3961], ["O", "4e", 0, 0, 0.3026], ["N", "8g", 0, 0.5, 0.088]], "relaxed_in": "r²SCAN", "starting_structure": "a calculated one from the Alexandria database"}, "values": {"filled_shells": {"Ta 5d": {"electrons_per_atom": 2.7, "centre_eV": -4.69, "lower_mark_eV": -5.9, "upper_mark_eV": -2.5}, "O 2p": {"electrons_per_atom": 5.1, "centre_eV": -5.54, "lower_mark_eV": -6.1, "upper_mark_eV": -3.7}, "N 2p": {"electrons_per_atom": 4.4, "centre_eV": -3.12, "lower_mark_eV": -5.3, "upper_mark_eV": -1.2}}, "states_at_the_fermi_level_per_eV_per_atom": 0.12, "mean_states_per_eV_per_atom_in_ranges_from_the_fermi_level": {"−1.5 to 0 eV": 0.18, "−0.3 to 0 eV": 0.096, "0 to 0.3 eV": 0.082, "0 to 1.5 eV": 0.13}, "shares_at_the_fermi_level_percent": {"N 2p": 51, "Sr 4d": 25, "Ta 5d": 15, "O 2p": 5, "the rest": 3}, "states_at_the_fermi_level_per_eV_per_atom_of_its_element": {"Sr 4d": 0.11, "Ta 5d": 0.098, "O 2p": 0.029, "N 2p": 0.16}}, "ground_state": {"method": "r²SCAN", "program": "our DFT code", "energy_above_hull_meV_per_atom": 99, "magnetic_order": "none"}, "repeats": [{"of": "the analysis of the shells", "report": ["Our own script projected VASP's r²SCAN states of our DFT code's structure on free atoms' orbitals, made orthogonal by Löwdin's method, so counts and shares are approximate.", "Filled states per atom, of the shells that this analysis covers, with their centre, and in brackets their mean energies around the 10% and the 90% mark: Ta 5d, 2.7 electrons at −4.68 eV (−5.95 to −2.46); O 2p, 5.1 electrons at −5.54 eV (−6.15 to −3.71); N 2p, 4.4 electrons at −3.12 eV (−5.35 to −1.17).", "Energies are from the Fermi level, and states are counted down to −12 eV. A shell may have gaps between its marks, and a little weight in a distant band can pull either one far out."]}, {"of": "the analysis of the Fermi level", "report": ["Our own script projected VASP's r²SCAN states of our DFT code's structure on free atoms' orbitals, made orthogonal by Löwdin's method, so counts and shares are approximate.", "States at the Fermi level, per eV and per atom of each element: Sr 4d 0.110, Ta 5d 0.098, O 2p 0.029 and N 2p 0.166. So the states there are 26% Sr 4d, 15% Ta 5d, 4% O 2p, 52% N 2p and 3% in other orbitals. The d shell of Sr is wide enough to take in part of its neighbours' states, so its share can be too high.", "All the states, of both spins, per eV and atom: 0.117 at the Fermi level. Below it they average 0.100 over 0.3 eV and 0.186 over 1.5 eV, and above it 0.079 and 0.126.", "Within 1.5 eV of the Fermi level, and averaged over about 0.1 eV, that density is highest (0.37) at −1.15 eV. It is lowest (0.065) at +0.30 eV."]}], "notes_on_the_results": {"notes": ["Within 1.5 eV of the Fermi level the density of states, per eV and atom and averaged over about 0.1 eV, is highest (0.37) at −1.15 eV. Within 1.5 eV of the Fermi level it is lowest (0.065) at +0.30 eV.", "The remaining notes are on the crystal's structure and ground state.", "The ground state's bands, in r²SCAN, touch or overlap only slightly, and that functional can close a real gap."]}, "run_times": {"this_property": ["Our DFT code, r²SCAN single point with density of states, 2 runs (11 atoms, 9×9×9 k-mesh, 17×17×17 k-mesh for the density of states): 26 to 33 s each on 16 vCPUs.", "Of these, the runs added for the analysis of the shells (methods run: r²SCAN) used 6.9 vCPU-minutes.", "Of these, the runs added for the analysis of the Fermi level (methods run: r²SCAN) used 8.8 vCPU-minutes.", "A calculation may also rest on runs that weren't added for it."]}}